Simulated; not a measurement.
{"formula": "Ba2GeS4", "space_group": "Pnma", "property": "lattice thermal conductivity", "of": {"temperature_K": 300}, "method": {"name": "the phonons' Boltzmann equation with three-phonon, four-phonon and isotope scattering, and wave-like tunnelling between branches, on forces from r²SCAN+rVV10", "program": "The DFT code, phono3py 4.13 and FourPhonon 1.3, with our own scripts for the force constants", "known_error": "In our tests near 300 K, some in PBEsol, crystals that were too anharmonic for this method or had imaginary modes came out at 0.3 to 4 times the measured value."}, "notes": ["An element's sites are numbered in the order in which the structure lists them.", "Wavevectors q are in the reciprocal axes of the conventional cell.", "The remaining notes are on the crystal's structure and ground state.", "A real form can lie above another if it is made at high pressure or temperature. DFT can also misrank two forms, as r²SCAN puts rutile above anatase, and hcp Co above bcc.", "The gap in r²SCAN+rVV10 is typically 20 to 30% too narrow, by our tests."], "caution": "Some of these results are doubtful; see the notes after them.", "values": {"conductivity_W_per_m_K": null}, "structure": {"cell": {"a": 8.963, "b": 6.831, "c": 12.279}, "sites": [["Ba", "4c", 0.0186, 0.25, 0.1704], ["Ba", "4c", 0.3738, 0.25, 0.9179], ["Ge", "4c", 0.2725, 0.25, 0.5754], ["S", "4c", 0.0161, 0.25, 0.9048], ["S", "4c", 0.1877, 0.25, 0.4062], ["S", "8d", 0.1743, 0.5131, 0.6471]], "relaxed_in": "r²SCAN+rVV10", "starting_structure": "a measured one from the Crystallography Open Database"}, "ground_state": {"method": "r²SCAN+rVV10", "program": "dft", "energy_above_hull_meV_per_atom": 15, "magnetic_order": "none"}, "notes_on_the_results": {"notes": ["The conductivity isn't settled, since at 300 K the calculated widths of its phonons are on average 8.1% of their frequencies, and we trust this perturbation theory only up to 8%. The fitted force constants give no imaginary phonon.", "The solution itself came to 0.45 W/(m K), as a mean over directions. That and the figures below may be far off, and count as no values. In our tests, crystals that were too anharmonic mostly came out at 0.4 to 0.9 times their measured conductivities, but CuI at 4 times. The force constants were fitted to the forces in 50 randomly displaced supercells, with Born charges found by perturbation theory with r²SCAN.", "By direction, the solution came to 0.51 W/(m K) along a, 0.51 along b and 0.34 along c.", "The heat capacity is 1.42 MJ/(m³ K). In displacements as large as classical thermal motion's, the cubic forces are 20% of the harmonic ones. The strongest bonds set that figure, which says little of a loosely held atom. Over all the modes, most of which carry little heat, the phonons' widths are on average 8.1% of their frequencies. Four-phonon collisions make 18% of the scattering of those that carry the heat.", "Half of the heat is carried by phonons below 34 cm⁻¹, and nine tenths below 190, in a spectrum that reaches 444 and whose widest gap runs from 243 to 377. Half is carried by free paths of over 2.9 nm, in modes that hold 1.3% of the heat capacity. Half is carried by phonons that are faster than 1.5 km/s, and half by those that live longer than 1.7 ps. These medians follow whichever modes still carry the heat, so more scattering can raise them.", "By frequency, in steps of 25 cm⁻¹ from zero, the shares of the heat are 34, 29, 9, 7, 3, 5, 0, 3, 2 and 2%, with 5% above 250. By branch, counted from the lowest at each wavevector, the first 6 carry 15, 23, 10, 4, 4 and 4%, and the other 78 together 40%.", "These are the 8 modes with the largest shares of the heat on this mesh of 175 wavevectors, each with its number of equivalent wavevectors, its frequency, speed and lifetime, and their joint share: branch 1 at q = (1/5, 0, 0), ×2, 13 cm⁻¹, 1.8 km/s, 24 ps, 4.6%; branch 3 at q = (0, 0, 1/5), ×2, 18 cm⁻¹, 3.0 km/s, 14 ps, 4.3%; branch 2 at q = (0, 0, 1/5), ×2, 9 cm⁻¹, 1.6 km/s, 44 ps, 3.8%; branch 2 at q = (0, 1/7, 1/5), ×4, 18 cm⁻¹, 2.0 km/s, 9.6 ps, 3.3%; branch 2 at q = (0, 1/7, 0), ×2, 16 cm⁻¹, 2.2 km/s, 13 ps, 3.3%; branch 2 at q = (1/5, 0, 1/5), ×4, 18 cm⁻¹, 1.8 km/s, 10 ps, 3.0%; branch 2 at q = (1/5, 0, 0), ×2, 17 cm⁻¹, 2.1 km/s, 10 ps, 2.6%; branch 2 at q = (1/5, 1/7, 1/5), ×8, 26 cm⁻¹, 2.1 km/s, 2.9 ps, 2.0%. The modes nearest Γ also stand for the longer waves that the mesh misses, so their shares, and those of the lowest frequencies, depend on the mesh. The four-phonon rates are sampled at random, so the lifetime and share of a mode that is scattered mostly that way can be far off.", "It would be 14% higher without four-phonon scattering, 1% higher with one isotope of each element, and the same by relaxation times, which treat every collision as resisting the flow. Tunnelling between modes gives 47% of it, or 0.21 W/(m K), which is left out of the shares of the heat above. Our own correction for the longest sound waves, which phono3py's mesh samples poorly, gives 8% of the conductivity. In grains of 100 nm, whose walls scatter every phonon, it is 0.43 W/(m K), or 96% as much. Of the heat in those grains, tunnelling aside, half is carried below 39 cm⁻¹ and nine tenths below 199, and the lowest three branches carry 43%. With the bulk crystal's tunnelling, the conductivity within such a grain is 0.48 W/(m K) along a, 0.49 along b and 0.31 along c. Tunnelling isn't calculated again for the mean values without four-phonon scattering, with one isotope of each element and in grains, but is held at 0.21 W/(m K).", "By the fitted force constants, the lowest optical mode at Γ is 27 cm⁻¹, moving the atoms mostly along a, with 55% of its kinetic energy on Ba (42% on Ba2 and 13% on Ba1), 30% on S (16% on S3) and 15% on Ge; and the lowest mode of the waves that double the cell, at q = (0, 0, 1/2), is 17 cm⁻¹, moving the atoms mostly along b, with 59% of its kinetic energy on Ba (34% on Ba2 and 24% on Ba1), 28% on S (15% on S3) and 13% on Ge. Under 40 cm⁻¹ the fit can be off by tens of cm⁻¹, and can hide a weak instability.", "At 300 K its phonons are strongly damped. Heat then also shifts their frequencies, which is left out, and can change the value by a third or more.", "A separate calculation of its harmonic spectrum, by frozen waves, found no imaginary mode at its own wavevectors.", "The remaining notes are on the crystal's structure and ground state.", "The crystal lies 15 meV per atom above another structure of this formula, one built by analogy with a form of Sr₂GeS₄, in space group P2_1/m."]}, "run_times": {"this_property": ["Drawing of randomly displaced supercells: 2 s on 4 vCPUs (AMD EPYC).", "r²SCAN+rVV10 single point, 54 runs: from 16 s (84 atoms, 4 k-points) to 2.0 min (140 atoms, 2×2×2 k-mesh) on 16 vCPUs (AMD EPYC), summing to 28 min.", "r²SCAN DFPT permittivity and Born charges with their ground state (28 atoms, 24 k-points, further k-points of its own for the field's response): 2.8 min on 16 vCPUs (AMD EPYC).", "phono3py and FourPhonon, phonon Boltzmann transport with three-phonon scattering and randomly sampled four-phonon processes, after a fit of force constants to given forces (28 atoms, 175 three-phonon q-points): 6.3 min on 16 vCPUs (AMD EPYC).", "Together these used 9.9 vCPU-hours."]}}